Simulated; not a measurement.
{"formula": "LaNiCuSn2", "space_group": "P4/nmm", "property": "optical response and colour of a metal", "method": {"name": "r²SCAN", "program": "dft", "known_error": "In our tests on 21 metals, its reflectance near 633 nm missed the measured one by 4 percentage points in the median, but by 19 to 28 in copper, TiN and AuAl₂, and in an earlier test by 38 in VN."}, "notes": ["The spectrum is that of independent particles, without local fields or spin–orbit coupling. The free electrons' damping isn't calculated, but taken as 0.1 eV. The transitions between bands are smeared by 0.1 eV, and their lifetimes, which would smooth peaks and dips, are left out.", "A reflectance is a flat surface's at normal incidence, and the colour is that of its mirror reflection in daylight. They and ε are means over polarisations. The film is free-standing and has that mean ε, and the sunlight is AM1.5G. The sphere is far smaller than the wavelength, and a value for a range is a mean over photon energy. The dip is the lowest clear local minimum from 390 to 750 nm, and its place is only rough.", "r²SCAN puts the filled d bands of Cu too high, so any transitions from them begin too low, in a true metal by some tenths of an eV. r²SCAN misplaces the f levels of La, so the transitions from or to them are unreliable.", "The lowest plasmon is taken as the first energy at which ε₁ rises through zero with an ε₂ under 2, or under 5 if that zero is sharp. The strongest peak of energy loss can lie far higher. Over 8 eV ε₁ often grazes zero, so the plasmon can be many eV wide, and another zero could have counted. Its energy hasn't been tested against measurement."], "values": {"unscreened_plasma_energy_of_free_electrons_eV": 4.75, "least_unscreened_plasma_energy_over_polarisations_eV": 3.96, "polarisation_of_plasmon_and_onset": "across c", "lowest_plasmon_eV": 13.68, "interband_onset_eV": null, "reflectance_percent": {"450 nm": 42, "550 nm": 44, "633 nm": 45, "650 nm": 46}, "permittivity_at_633_nm": {"ε1": 1.2, "ε2": 13}, "dip_in_reflectance": {"wavelength_nm": 460, "reflectance_percent": 41}, "interband_ε2": {"0.5 eV": 50, "0.75 eV": 26, "1 eV": 17, "1.25 eV": 14, "1.5 eV": 14, "2 eV": 13, "3 eV": 13, "5 eV": 8.3}, "colour_CIELAB": {"L*": 72, "a*": 0, "b*": 3, "C*": 3}, "sunlight_absorbed_by_an_opaque_piece_percent": 46, "daylight_through_a_10_nm_film_percent": 33, "width_of_hyperbolic_range_eV": 0.0, "absorption_of_a_small_sphere_in_water_um2_per_um3": {"400 to 700 nm": 17, "700 to 1350 nm": 8.5}, "mean_interband_ε2_from_800_to_2500_nm": 22}, "structure": {"origin_choice": 2, "cell": {"a": 4.467, "c": 10.42}, "sites": [["La", "2c", 0.25, 0.25, 0.2453], ["Ni", "2c", 0.25, 0.25, 0.6229], ["Cu", "2a", 0.75, 0.25, 0], ["Sn", "2b", 0.75, 0.25, 0.5], ["Sn", "2c", 0.25, 0.25, 0.8655]], "relaxed_in": "r²SCAN", "starting_structure": "a calculated one from the Open Quantum Materials Database"}, "ground_state": {"method": "r²SCAN", "program": "dft", "energy_above_hull_meV_per_atom": 0, "magnetic_order": "none"}, "notes_on_the_results": {"notes": ["The free electrons' plasma energy is 4.75 eV (5.1 across c and 4.0 along c). The plasmon is given for light polarised across c, where the crystal conducts best. That polarisation's ε₁ first rises through zero at 1.52 eV, but with an ε₂ of 17 that is too damped to count as a plasmon. The lowest zero that is sharp, or has little loss, is the plasmon at 13.68 eV.", "For light polarised across c, the ε₂ of the transitions between bands is already over 1 at 0.3 eV, the lowest energy that is looked at, so no onset is given. A clear window, in which it stays under 1 just above the plasmon, is looked for only where the plasmon lies under 5 eV.", "At 633 nm, depending on the polarisation, it reflects 46% across c and 43% along c, a contrast of 4 points by the unrounded values.", "The absorption of a small sphere of it in water has no strong, clear peak between 0.5 and 5 eV, but rises to 61 μm² per μm³ by 5 eV. The sphere's plasmon needs ε₁ near −3.5 and a small ε₂.", "From 3.85 eV to 4.87 eV, ε₁ is negative for one polarisation and positive for another, and that is the widest of several such stretches. But to count as hyperbolic it has to be larger in size than ε₂ in both, and no such range is 0.05 eV wide. Within that stretch it comes nearest at 4.28 eV, where ε is −3.4 + 12i across c and 0.48 + 9.1i along c."]}, "run_times": {"this_property": ["r²SCAN single point with independent-particle optics (10 atoms, 294 k-points, 147-point k-mesh for the optics, 172 bands, k·p interpolation between the k-points): 1.9 min on 4 vCPUs (AMD EPYC)."]}}